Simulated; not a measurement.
{"formula": "C6H17AsN2O5", "space_group": "P-1", "property": "relaxed structure and formation energy", "method": {"name": "r²SCAN+rVV10", "program": "dft", "known_error": "On molecular and organic crystals with hydrogen in our tests, none with a Hubbard U, it put 14 formation energies 0.1 eV per atom below their measured enthalpies, and made volumes 5% too small, on average. Its competing phases and elements may have used any of our builds. Put on one zero, their energies agreed within 0.13 meV per atom in nine of ten, but about one magnetic run in fifty ended in another state."}, "notes": ["The hull is built from a list of measured and predicted phases of these elements, in the same method. Most of those were relaxed by a learned potential and then loosely by DFT, which in a few left the potential's cell as it was.", "The formation energy leaves out zero-point energy, which matters with so much hydrogen, and in our tests those of compounds rich in N–H bonds lay 0.06 to 0.19 eV per atom below their measured enthalpies.", "The cohesive energy is relative to free atoms, and not to free molecules.", "An organic compound can lie far above the hull and still keep, since its bonds change only over high barriers.", "The groups are judged by their atoms' distances, and leave out bonds to metals.", "A label such as C1 counts that element's sites, in the structure's order.", "Our list of phases has no other structure of this formula, so none was compared.", "In a crystal of molecules, the gap in r²SCAN+rVV10 was typically 35 to 45% narrower than by G₀W₀ in our tests."], "structure": {"cell": {"a": 6.801, "b": 8.844, "c": 9.202, "alpha": 91.27, "beta": 103.34, "gamma": 111.56}, "sites": [["C", "2i", 0.0234, 0.1035, 0.1607], ["C", "2i", 0.0265, 0.6415, 0.8498], ["C", "2i", 0.0653, 0.3928, 0.3224], ["C", "2i", 0.0842, 0.1229, 0.3339], ["C", "2i", 0.2573, 0.8436, 0.6634], ["C", "2i", 0.3235, 0.8897, 0.8353], ["H", "2i", 0.0061, 0.4757, 0.3711], ["H", "2i", 0.0159, 0.0061, 0.3769], ["H", "2i", 0.0371, 0.2584, 0.5054], ["H", "2i", 0.0543, 0.0258, 0.8827], ["H", "2i", 0.105, 0.4102, 0.0946], ["H", "2i", 0.1488, 0.5885, 0.8872], ["H", "2i", 0.1164, 0.7846, 0.2407], ["H", "2i", 0.1677, 0.1598, 0.1184], ["H", "2i", 0.2099, 0.8344, 0.0971], ["H", "2i", 0.2435, 0.4415, 0.356], ["H", "2i", 0.2599, 0.1778, 0.3842], ["H", "2i", 0.3101, 0.9504, 0.6035], ["H", "2i", 0.3184, 0.7536, 0.6303], ["H", "2i", 0.3866, 0.0219, 0.8636], ["H", "2i", 0.4484, 0.845, 0.8893], ["H", "2i", 0.4178, 0.7646, 0.2787], ["H", "2i", 0.4664, 0.3874, 0.1027], ["As", "2i", 0.3505, 0.3528, 0.7768], ["O", "2i", 0.0919, 0.3019, 0.6785], ["O", "2i", 0.2523, 0.8386, 0.2089], ["O", "2i", 0.3844, 0.29, 0.9455], ["O", "2i", 0.4661, 0.2742, 0.6616], ["O", "2i", 0.4825, 0.5632, 0.7877], ["N", "2i", 0.0132, 0.7662, 0.6144], ["N", "2i", 0.1323, 0.8188, 0.8974]], "relaxed_in": "r²SCAN+rVV10", "before_relaxation": {"source": "a measured one from the Crystallography Open Database", "space_group": "P-1", "cell": {"a": 6.952, "b": 9.01, "c": 9.284, "alpha": 91.71, "beta": 103.6, "gamma": 111.72}, "sites": [["C", "2i", 0.0227, 0.1078, 0.1626], ["C", "2i", 0.0228, 0.6409, 0.8478], ["C", "2i", 0.0667, 0.394, 0.3238], ["C", "2i", 0.0825, 0.1282, 0.3349], ["C", "2i", 0.2512, 0.8377, 0.6639], ["C", "2i", 0.3179, 0.8838, 0.8351], ["H", "2i", 0.0161, 0.4712, 0.3647], ["H", "2i", 0.0241, 0.0223, 0.3706], ["H", "2i", 0.0327, 0.2587, 0.4901], ["H", "2i", 0.0431, 0.0083, 0.8765], ["H", "2i", 0.0959, 0.4065, 0.1046], ["H", "2i", 0.1274, 0.5901, 0.8802], ["H", "2i", 0.1405, 0.7998, 0.2471], ["H", "2i", 0.1542, 0.1577, 0.1283], ["H", "2i", 0.2033, 0.8338, 0.1101], ["H", "2i", 0.2256, 0.4417, 0.3511], ["H", "2i", 0.2405, 0.1743, 0.3755], ["H", "2i", 0.3047, 0.9349, 0.6144], ["H", "2i", 0.3131, 0.7612, 0.6373], ["H", "2i", 0.382, 0.0026, 0.8593], ["H", "2i", 0.4276, 0.8418, 0.8817], ["H", "2i", 0.4379, 0.7579, 0.2826], ["H", "2i", 0.4879, 0.4048, 0.1085], ["As", "2i", 0.3473, 0.3517, 0.7785], ["O", "2i", 0.0953, 0.3012, 0.6789], ["O", "2i", 0.2508, 0.8304, 0.2101], ["O", "2i", 0.3784, 0.2899, 0.9446], ["O", "2i", 0.4609, 0.2755, 0.6657], ["O", "2i", 0.4781, 0.5569, 0.7918], ["N", "2i", 0.0109, 0.7613, 0.6138], ["N", "2i", 0.1288, 0.8163, 0.8963]]}}, "values": {"formation_energy_eV_per_atom": -0.482, "energy_above_hull_meV_per_atom": 143, "cohesive_energy_eV_per_atom": 4.12, "band_gap_eV": 4.45, "gap_is_direct": false, "least_direct_gap_eV": 4.48, "density_g_per_cm3": 1.82, "volume_Å3_per_atom": 8.02, "magnetic_order": "none", "covalent_groups_of_non_metals_per_formula_unit": {"C6H13N2": 1, "H2O": 1, "H2AsO4": 1}, "dimensions_of_bonding": 0, "is_polar": false, "nearest_neighbours_Å": {"H–O": 0.99, "H–N": 1.07, "C–H": 1.09, "C–N": 1.47, "As–O": 1.65}, "neighbours": {"C1, C2, C3, C4, C5 and C6": "2 H at 1.09 Å (109 to 110° apart), 1 N at 1.47 to 1.49 Å and 1 C at 1.54 Å (N–C–C 108 to 111°)", "H1, H2, H4, H5, H6, H8, H10, H11, H12, H13, H14 and H15": "1 C at 1.09 Å", "H3": "1 N at 1.07 Å, facing 1 O at 1.55 Å (N–H···O 174°)", "H7, H16 and H17": "1 O at 0.99 to 1.02 Å, facing 1 O at 1.53 to 1.69 Å (O–H···O 171 to 172°)", "H9": "1 O at 1.00 Å, facing 1 N at 1.78 Å (O–H···N 178°)", "As": "4 O (1 at 1.65, 1 at 1.67 and 2 at 1.73 Å) [AsO₄ tetrahedron, angles 105 to 116°]", "O1 and O3": "1 H at 1.54 to 1.55 Å (bonded to another atom) and 1 As at 1.65 to 1.67 Å", "O2": "2 H at 0.99 and 1.00 Å (107° apart)", "O4 and O5": "1 H at 1.02 Å and 1 As at 1.73 Å", "N1": "1 H at 1.07 Å and 3 C at 1.49 Å", "N2": "3 C at 1.47 Å"}, "lowest_mixture_of_other_formulas": [{"formula": "NH3·H2O", "space_group": "Pbca", "share_of_atoms": 0.452, "formation_energy_eV_per_atom": -0.675}, {"formula": "H2O", "space_group": "R-3", "share_of_atoms": 0.29, "formation_energy_eV_per_atom": -1.067, "structure_is_from": "the Materials Project"}, {"formula": "C", "share_of_atoms": 0.185}, {"formula": "CH4", "space_group": "I-43m", "share_of_atoms": 0.04, "formation_energy_eV_per_atom": -0.258, "structure_is_from": "the Materials Project"}, {"formula": "As", "share_of_atoms": 0.032}], "energy_above_that_mixture_meV_per_atom": 143}, "measured": ["Measured at 120 K: a = 6.952 Å, b = 9.010 Å, c = 9.284 Å, α = 91.71°, β = 103.60° and γ = 111.72° (Todd and Harrison, Acta Crystallographica E, 2007; COD 2212969). The relaxed volume is 4.5% smaller. In the measured cell, the relaxed fractional coordinates put every atom but H within 0.08 Å of its measured place, and every H within 0.18 Å. A measured place of H is often rough, above all where it was found with X-rays, which hardly see H and put it too near the atom that it is bonded to.", "Measured: volume 8.40 Å³/atom (120 K, diffraction)."], "notes_on_the_results": {"notes": ["DFT reaches this structure both by itself and after a learned potential has taken the relaxation's first steps. No distortion of lower symmetry was looked for, except any that an order of spins or orbitals brings, so the crystal may be unstable against one.", "The strongest bonds, judged by their lengths, form separate C₆H₁₃N₂, H₂AsO₄ and H₂O groups, and the shortest contact between those is H–O at 1.53 Å. Between atoms other than H it is O–O at 2.55 Å.", "The formation energy is relative to graphite, H₂ molecules, grey As, O₂ molecules and N₂ molecules.", "The relaxed crystal is itself among the listed phases, and the Materials Project or the COD lists a sample in its space group.", "No moments survive from a start with parallel spins.", "The band gap is indirect, from the zone-boundary point k = (0.5, 0, 0) to Γ. The least direct gap lies at Γ. Here k is in the reciprocal axes of the conventional cell."]}, "run_times": {"relaxation_and_ground_state": ["The learned potential PET-MAD, first guess at the structure, which DFT may not use (62 atoms): 48 s on 4 vCPUs (Intel Xeon).", "r²SCAN+rVV10 single point, 2 runs (62 atoms, 18 k-points, spin-polarised): 14 to 17 s each on 16 vCPUs (Intel Xeon).", "r²SCAN+rVV10 relaxation, 3 runs (62 atoms): from 10 s (12 k-points, 9 steps) to 40 s (18 k-points, 11 steps) on 16 vCPUs, summing to 88 s.", "r²SCAN+rVV10 single point with band energies, 2 runs (62 atoms, 24 k-points): 7 s (bands at 15 k-points) and 28 s (bands at 93 k-points) on 16 vCPUs.", "Together these used 44 vCPU-minutes."]}}